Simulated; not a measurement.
{"formula": "Bi2Se2S", "space_group": "R-3m", "property": "vacancy", "of": {"defect": "S vacancy", "charge": 0}, "method": {"name": "r²SCAN+rVV10 supercell, relaxed in a fixed cell", "program": "dft", "known_error": "In 25 pure metals the vacancy's energy was 0.3 eV from the measured one on average and up to 1.1 eV off, and five vacancies other than O's in compounds with a gap were 0.2 to 1.1 eV too low; no alloy or metallic compound was checked, and of magnetic compounds only two oxides, whose O vacancies were 0.3 and 0.9 eV too high."}, "notes": ["It is in a supercell of 60 atoms that repeats every 12.3 Å.", "In the compound the chemical potential of S is at most its element's, and wherever it is lower, the vacancy costs less by as much.", "Only the neutral defect was calculated, though in a crystal with a gap a charged one may cost less.", "The values leave out spin–orbit coupling.", "The remaining notes are on the crystal's structure and ground state.", "Without spin–orbit coupling, the gap in r²SCAN+rVV10 of a compound of Pb, Bi or Po can be far wider than the real one, as it is in PbTe and Bi₂Te₃.", "With spin–orbit coupling a gap in r²SCAN+rVV10 is usually too narrow, so it needn't be nearer the real one than the gap without."], "caution": "The crystal's structure or ground state is in some doubt; see the notes after the results.", "structure": {"cell": {"a": 4.096, "c": 28.965}, "sites": [["Bi", "6c", 0, 0, 0.3962], ["Se", "6c", 0, 0, 0.216], ["S", "3a", 0, 0, 0]], "relaxed_in": "r²SCAN+rVV10", "starting_structure": "a calculated one from the Alexandria database"}, "values": {"formation_energy_with_its_atom_put_in_its_element_eV": 2.21, "the_same_with_no_atom_moved_eV": 2.32, "element_as": "orthorhombic S₈ (space group Fddd)", "change_of_net_moment_muB": 0.0}, "ground_state": {"method": "r²SCAN+rVV10", "program": "dft", "energy_above_hull_meV_per_atom": 0, "magnetic_order": "none"}, "notes_on_the_results": {"notes": ["Relaxing moves the nearest atoms: 6 Bi by 0.09 Å inwards.", "The crystal's gap in r²SCAN+rVV10 is 0.59 eV, and the vacancy leaves 2.0 electrons in it, about 0.4 eV above the valence band.", "A learned potential (PET-OMat) gave DFT its first guess, and found no other low minimum by pushing the atoms around this vacancy.", "The remaining notes are on the crystal's structure and ground state.", "Learned potentials relaxed some other structures of this formula and put them higher, and DFT didn't calculate them, so one may still be lower."]}, "run_times": {"this_property": ["The learned potential PET-OMat, relaxations of a supercell with a vacancy (59 atoms, 1 defect position): 30 s on 16 vCPUs (AMD EPYC).", "r²SCAN+rVV10 relaxation in a fixed cell, 2 runs (8 k-points, 5 steps): 43 s (59 atoms) and 52 s (60 atoms) on 16 vCPUs (AMD EPYC).", "r²SCAN+rVV10 single point, 4 runs (59 atoms): from 24 s (8 k-points) to 57 s (3×3×3 k-mesh) on 16 vCPUs (AMD EPYC), summing to 3.0 min.", "r²SCAN+rVV10 single point, 2 runs (5 atoms): 8 s (96 k-points) and 16 s (324 k-points) on 4 vCPUs (AMD EPYC).", "Together these used 84 vCPU-minutes.", "Its runs, timed or not, include those on the perfect crystal, but not any shared ones behind its element's energy."]}}